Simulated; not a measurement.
{"formula": "Si3N4", "space_group": "P6_3/m", "property": "a dopant's or impurity's charge states, levels and formation energy", "of": {"defect": "B on N's site", "site": ["N", "2c", "1/3", "2/3", 0.25]}, "series": ["Guests on N's site in Si3N4 (P6_3/m)", "B on N's site in different crystals"], "results": {"r²SCAN": {"method": {"name": "r²SCAN supercell at one k-point, searched from several starting structures in PBEsol, corrected for its size, and set against HSE06's band edges, with the energies of the states that are stable or nearly so from a larger supercell of 168 atoms", "program": "VASP 6.6.1 for the supercells and the alignment of the band edges, and our DFT code for the host's permittivities, gap in HSE06 and competing phases, with our own scripts for the search, the relaxations and the size correction", "known_error": "As it's run here, against 16 measured levels of s and p elements on a site (12 in Si or Ge), this method was 0.09 eV off on average, or 7% of the gap (34% at worst), where guessing mid-gap is 31% off. That passed our mark. It gave no value for 2 more. The tests of the method as it's run here weren't blind: the calculation, and our rules for which values count, were refined after results on those cases had been seen, though nothing was fitted to them. Formation energies were checked only for 8 interstitial 3d metals in Si, and were 0.43 eV (16%) from measured ones on average, and mostly too low.", "formation_energies": "They are VASP's, all lowered by 0.12 eV, which is our DFT code's difference from it on single points at a charge of 0, each with its own elements. That is because VASP's PAW files here are lighter."}, "values": {"host_band_gap_in_HSE06_eV": 5.77, "stable_charges": [2, 1, 0, -1, -2], "transition_levels": [{"charges": "+2/+1", "above_valence_band_eV": 0.39, "below_conduction_band_eV": 5.38}, {"charges": "+1/0", "above_valence_band_eV": 1.0, "below_conduction_band_eV": 4.77}, {"charges": "0/-1", "above_valence_band_eV": 3.58, "below_conduction_band_eV": 2.19}, {"charges": "-1/-2", "above_valence_band_eV": 4.93, "below_conduction_band_eV": 0.83}], "formation_energy_with_fermi_level_at_valence_band_top_eV": {"+2": 1.58, "+1": 1.97, "0": 2.96, "-1": 6.54, "-2": 11.48}, "formation_energy_with_fermi_level_in_mid_gap_eV": 2.96, "growth_for_these_energies": {"favours_the_defect": "most", "chemical_potentials_from_elements_at_0_K_eV": {"B": -0.51, "N": -2.23}, "in_equilibrium_with": ["elemental Si", "solid BN from the Materials Project"]}, "unpaired_electrons": {"+2": 2, "+1": 1, "0": 0, "-1": 1, "-2": 0}, "capture_of_a_carrier": {"charge_before": -1, "captures": "hole", "zero_phonon_line_eV": 3.58, "relaxation_energy_eV": 0.95, "mean_phonon_energy_meV": 76, "huang_rhys_factor": 12.5, "classical_barrier_to_nonradiative_capture_eV": 1.81, "emission_peak_if_radiative_eV": 2.63, "emission_width_at_300_K_eV": 0.67}}, "bader_charges": {"method": "Bader's partition of r²SCAN's density in our DFT code, on VASP's structures and spins, in units of e. They are usually much smaller than formal charges.", "by_the_cell's_charge": {"+2": {"guest": -0.55, "atom_that_it_replaces": -2.41, "nearest_neighbours": [{"element": "N", "count": 1, "mean_charge": -2.37, "in_the_perfect_crystal": -2.41}]}, "+1": {"guest": -1.17, "atom_that_it_replaces": -2.41, "nearest_neighbours": [{"element": "Si", "count": 2, "mean_charge": 3.01, "in_the_perfect_crystal": 3.22}, {"element": "N", "count": 1, "mean_charge": -2.33, "in_the_perfect_crystal": -2.41}]}, "0": {"guest": -1.77, "atom_that_it_replaces": -2.41, "nearest_neighbours": [{"element": "Si", "count": 3, "mean_charge": 2.99, "in_the_perfect_crystal": 3.22}, {"element": "N", "count": 1, "mean_charge": -2.3, "in_the_perfect_crystal": -2.41}]}, "−1": {"guest": -2.53, "atom_that_it_replaces": -2.41, "nearest_neighbours": [{"element": "Si", "count": 3, "mean_charge": 3.01, "in_the_perfect_crystal": 3.22}]}, "−2": {"guest": -2.98, "atom_that_it_replaces": -2.41, "nearest_neighbours": [{"element": "Si", "count": 3, "mean_charge": 2.96, "in_the_perfect_crystal": 3.22}]}}}, "second_code": {"method": "Our DFT code repeated the stable states in r²SCAN as single points on VASP's structures and spins, with its own PAW files and its own energies of the elements. It then searched each for a lower electronic state, with the spin free and the atoms held. The structures, the band edges, any change in a larger supercell and any hydrogen-like estimate are taken from the first calculation, so those aren't checked.", "levels_above_valence_band": {"(+2/+1)": {"VASP_eV": 0.39, "dft_eV": 0.41, "difference_as_percent_of_the_gap": 0.4}, "(+1/0)": {"VASP_eV": 1.0, "dft_eV": 1.0, "difference_as_percent_of_the_gap": 0.1}, "(0/−1)": {"VASP_eV": 3.58, "dft_eV": 3.6, "difference_as_percent_of_the_gap": 0.3}, "(−1/−2)": {"VASP_eV": 4.93, "dft_eV": 4.9, "difference_as_percent_of_the_gap": -0.6}}, "formation_energy_from_the_elements_in_mid_gap": {"VASP_eV": 4.8, "dft_eV": 4.68, "difference_as_percent": -2.5}, "search_by_charge": {"+2": "It found no state more than 0.05 eV lower.", "+1": "It found no state more than 0.05 eV lower.", "0": "It found no state more than 0.05 eV lower.", "−1": "It found no state more than 0.05 eV lower.", "−2": "It found no state more than 0.05 eV lower."}}, "g0w0": {"method": "Our DFT code ran G₀W₀ from r²SCAN, without spin–orbit coupling, on the host's own cell, with a k-mesh of 5×2×2, and on the defect's closed shells, with the supercell's 84 sites and one k-point. A closed shell's quasiparticle gives the level with the atoms held, and our own code corrects that for the cell's size, taking its charge as a point. VASP's energy of the relaxation that follows is added where an electron leaves, and subtracted where one arrives. A level that takes several electrons at once is the mean of its steps. These levels weren't converged in the cell's size or checked against measurements, and a d or f level can depend strongly on the functional from which G₀W₀ starts.", "host's_gap_eV": 6.63, "levels": {"(+1/0)": {"r²SCAN's_level_as_percent_of_HSE06's_gap": 17, "G₀W₀'s_level_above_its_valence_band_eV": 0.99, "as_percent_of_its_gap": 15, "steps": [{"from_charge": 0, "to_charge": 1, "r²SCAN's_relaxation_energy_eV": 0.59, "change_in_a_larger_supercell_eV": 0.02}]}, "(0/−1)": {"r²SCAN's_level_as_percent_of_HSE06's_gap": 62, "G₀W₀'s_level_above_its_valence_band_eV": 4.08, "as_percent_of_its_gap": 61, "steps": [{"from_charge": 0, "to_charge": -1, "G₀W₀'s_level_with_the_atoms_held_eV": 6.5, "r²SCAN's_relaxation_energy_eV": 2.35, "change_in_a_larger_supercell_eV": -0.07}]}, "(−1/−2)": {"r²SCAN's_level_as_percent_of_HSE06's_gap": 86, "G₀W₀'s_level_above_its_valence_band_eV": 5.22, "as_percent_of_its_gap": 79, "steps": [{"from_charge": -2, "to_charge": -1, "G₀W₀'s_level_with_the_atoms_held_eV": 4.47, "r²SCAN's_relaxation_energy_eV": 0.72, "change_in_a_larger_supercell_eV": 0.02}]}}}}, "HSE06": {"method": {"name": "HSE06 supercell at one k-point, with the atoms relaxed from where r²SCAN left them after a search in PBEsol, and corrected for its size, with r²SCAN's changes of energy in a larger supercell of 168 atoms", "program": "Our DFT code, after the semilocal runs in VASP 6.6.1, with our own scripts for the search, the relaxations and the size correction", "known_error": "As it's run here, against 18 measured levels of s and p elements on a site (13 in Si or Ge), this method was 0.08 eV off on average, or 9% of the gap (36% at worst), and mostly too high, where guessing mid-gap is 32% off. That passed our mark. The tests of the method as it's run here weren't blind: the calculation, and our rules for which values count, were refined after results on those cases had been seen, though nothing was fitted to them."}, "values": {"host_band_gap_eV": 5.77, "stable_charges": [2, 1, 0, -1, -2], "transition_levels": [{"charges": "+2/+1", "above_valence_band_eV": 0.22, "below_conduction_band_eV": 5.55}, {"charges": "+1/0", "above_valence_band_eV": 0.79, "below_conduction_band_eV": 4.98}, {"charges": "0/-1", "above_valence_band_eV": 3.7, "below_conduction_band_eV": 2.06}, {"charges": "-1/-2", "above_valence_band_eV": 4.78, "below_conduction_band_eV": 0.99}], "capture_of_a_carrier": {"charge_before": -1, "captures": "hole", "zero_phonon_line_eV": 3.7, "relaxation_energy_eV": 1.1, "mean_phonon_energy_meV": 70, "huang_rhys_factor": 15.8, "classical_barrier_to_nonradiative_capture_eV": 1.53, "emission_peak_if_radiative_eV": 2.6, "emission_width_at_300_K_eV": 0.7}}}, "DD-RSH-CAM": {"method": {"name": "DD-RSH-CAM supercell at one k-point, with the atoms relaxed from where r²SCAN left them after a search in PBEsol, and corrected for its size, with r²SCAN's changes of energy in a larger supercell of 168 atoms", "program": "Our DFT code, after the semilocal runs in VASP 6.6.1, with our own scripts for the search, the relaxations and the size correction", "known_error": "As it's run here, against 16 measured levels of s and p elements on a site (13 in Si or Ge), this method was 0.10 eV off on average, or 10% of the gap (42% at worst), and mostly too high, where guessing mid-gap is 31% off. That passed our mark. It gave no value for 2 more. The tests of the method as it's run here weren't blind: the calculation, and our rules for which values count, were refined after results on those cases had been seen, though nothing was fitted to them."}, "values": {"host_band_gap_eV": 6.87, "stable_charges": [2, 1, 0, -1, -2], "transition_levels": [{"charges": "+2/+1", "above_valence_band_eV": 0.88, "below_conduction_band_eV": 6.0}, {"charges": "+1/0", "above_valence_band_eV": 1.43, "below_conduction_band_eV": 5.45}, {"charges": "0/-1", "above_valence_band_eV": 4.32, "below_conduction_band_eV": 2.55}, {"charges": "-1/-2", "above_valence_band_eV": 5.54, "below_conduction_band_eV": 1.33}]}}}, "formation_energy_from_the_elements_in_mid_gap": {"about": "The guest comes from its element at 0 K, and any atom that it replaces returns to its own, so no compound limits their chemical potentials. The Fermi level is in the middle of HSE06's gap, and each method has its own lowest charge there. The elements have r²SCAN's structures and magnetic orders in each method, but for weak moments and moves worth under 0.05 eV, and any change that r²SCAN found in a larger supercell is added in each. Unless it's noted otherwise, the r²SCAN and rev-vdW-DF2 values are VASP's, shifted by our DFT code's difference from it on single points in r²SCAN. The HSE06 value comes from the same code and supercells as its levels, with no dispersion forces. The rev-vdW-DF2 value comes from single points in VASP on r²SCAN's structures and spins, at each charge within 0.5 eV of the lowest in r²SCAN. HSE06's and rev-vdW-DF2's formation energies haven't been checked against measurements.", "r²SCAN": {"program": "VASP, shifted towards our DFT code", "charge": 0, "energy_eV": 4.68}, "HSE06": {"program": "our DFT code", "charge": 0, "energy_eV": 4.42, "by_charge_with_fermi_level_at_valence_band_top_eV": {"+2": 3.41, "+1": 3.63, "0": 4.42, "−1": 8.13, "−2": 12.9}}, "rev-vdW-DF2": {"program": "VASP, shifted towards our DFT code", "charge": 0, "energy_eV": 4.41}, "agreement": {"on_the_sign": "they agree", "spread_eV": 0.27, "spread_as_percent_of_the_mean_size": 6}}, "explaining_quantities": {"about": "These are for the first supercell, and the charges that came out stable, except those whose energy is only an estimate. Each functional relaxes from the last one's structure, and stops once it's predicted to gain under 8 meV more (16 in r²SCAN, after its first step), so distances may be a few hundredths of an Å off its own minimum, or still the last one's. One k-point can split bonds that should be equal, by as much as 6% for a soft centre in a narrow gap, and so a splitting of that size doesn't show a real distortion. A guest's move off its site may be false too. Orbitals are Kohn–Sham ones at the supercell's one k-point, which misses the band edges, and count from that functional's own valence-band top with no correction for the cell's charge, so they aren't transition levels. The nearest atoms needn't all be bonded.", "host_band_edges_on_r²SCAN's_structure_with_the_mean_potentials_aligned": {"r²SCAN": {"valence_band_top_eV": 0.0, "conduction_band_bottom_eV": 4.98}, "HSE06": {"valence_band_top_eV": -0.69, "conduction_band_bottom_eV": 5.08}}, "host_static_permittivity_in_r²SCAN_principal_values": [7.8, 7.8, 7.8], "r²SCAN": {"moments_and_shares": "within VASP's atomic spheres", "nearest_atoms_of_the_replaced_atom_Å": {"Si": [1.73, 1.73, 1.73]}, "by_charge": {"+2": {"nearest_atoms_Å": {"N": [1.59], "Si": [2.12, 2.12]}, "guest_off_its_site_Å": 0.85, "largest_move_of_a_host_atom_Å": 0.47, "the_cell's_moment_μB": 2, "moment_on_the_guest_μB": 0.49, "highest_filled_orbital": {"eV": -0.34, "percent_on_the_guest": 6}, "lowest_empty_orbital": {"eV": 0.81, "percent_on_the_guest": 32}}, "+1": {"nearest_atoms_Å": {"N": [1.67], "Si": [1.97, 2.02, 2.07]}, "guest_off_its_site_Å": 0.75, "largest_move_of_a_host_atom_Å": 0.49, "the_cell's_moment_μB": 1, "moment_on_the_guest_μB": 0.24, "highest_filled_orbital": {"eV": 0.1, "percent_on_the_guest": 30}, "lowest_empty_orbital": {"eV": 0.94, "percent_on_the_guest": 32}}, "0": {"nearest_atoms_Å": {"N": [1.75], "Si": [1.94, 1.94, 1.94]}, "guest_off_its_site_Å": 0.65, "largest_move_of_a_host_atom_Å": 0.51, "the_cell's_moment_μB": 0, "highest_filled_orbital": {"eV": 0.33, "percent_on_the_guest": 30}, "lowest_empty_orbital": {"eV": 4.83, "percent_on_the_guest": 18}}, "-1": {"no_atom_moved_in_this_functional": true, "nearest_atoms_Å": {"Si": [1.84, 1.84, 1.84]}, "guest_off_its_site_Å": 0.01, "largest_move_of_a_host_atom_Å": 0.16, "the_cell's_moment_μB": 1, "moment_on_the_guest_μB": 0.31, "highest_filled_orbital": {"eV": 2.35, "percent_on_the_guest": 54}, "lowest_empty_orbital": {"eV": 3.97, "percent_on_the_guest": 47}}, "-2": {"no_atom_moved_in_this_functional": true, "nearest_atoms_Å": {"Si": [1.79, 1.79, 1.79]}, "guest_off_its_site_Å": 0.01, "largest_move_of_a_host_atom_Å": 0.16, "the_cell's_moment_μB": 0, "highest_filled_orbital": {"eV": 3.26, "percent_on_the_guest": 49}, "lowest_empty_orbital": {"eV": 5.35, "percent_on_the_guest": 0}}}}, "HSE06": {"moments_and_shares": "Hirshfeld's and Voronoi's, in our DFT code", "nearest_atoms_of_the_replaced_atom_Å": {"Si": [1.73, 1.73, 1.73]}, "by_charge": {"+2": {"nearest_atoms_Å": {"N": [1.58], "Si": [2.12, 2.12]}, "guest_off_its_site_Å": 0.86, "largest_move_of_a_host_atom_Å": 0.47, "the_cell's_moment_μB": 2, "moment_on_the_guest_μB": 0.62, "highest_filled_orbital": {"eV": -0.3, "percent_on_the_guest": 17}, "lowest_empty_orbital": {"eV": 1.63, "percent_on_the_guest": 34}}, "+1": {"nearest_atoms_Å": {"N": [1.67], "Si": [1.96, 2.01, 2.08]}, "guest_off_its_site_Å": 0.76, "largest_move_of_a_host_atom_Å": 0.49, "the_cell's_moment_μB": 1, "moment_on_the_guest_μB": 0.3, "highest_filled_orbital": {"eV": 0.16, "percent_on_the_guest": 30}, "lowest_empty_orbital": {"eV": 1.7, "percent_on_the_guest": 34}}, "0": {"no_atom_moved_in_this_functional": true, "nearest_atoms_Å": {"N": [1.75], "Si": [1.94, 1.94, 1.94]}, "guest_off_its_site_Å": 0.65, "largest_move_of_a_host_atom_Å": 0.51, "the_cell's_moment_μB": 0, "highest_filled_orbital": {"eV": 0.39, "percent_on_the_guest": 30}, "lowest_empty_orbital": {"eV": 5.73, "percent_on_the_guest": 17}}, "-1": {"nearest_atoms_Å": {"Si": [1.85, 1.85, 1.85]}, "guest_off_its_site_Å": 0.01, "largest_move_of_a_host_atom_Å": 0.15, "the_cell's_moment_μB": 1, "moment_on_the_guest_μB": 0.41, "highest_filled_orbital": {"eV": 2.68, "percent_on_the_guest": 51}, "lowest_empty_orbital": {"eV": 4.84, "percent_on_the_guest": 42}}, "-2": {"nearest_atoms_Å": {"Si": [1.79, 1.79, 1.79]}, "guest_off_its_site_Å": 0.02, "largest_move_of_a_host_atom_Å": 0.16, "the_cell's_moment_μB": 0, "highest_filled_orbital": {"eV": 3.54, "percent_on_the_guest": 45}, "lowest_empty_orbital": {"eV": 6.16, "percent_on_the_guest": 0}}}}, "DD-RSH-CAM": {"moments_and_shares": "Hirshfeld's and Voronoi's, in our DFT code", "nearest_atoms_of_the_replaced_atom_Å": {"Si": [1.73, 1.73, 1.73]}, "by_charge": {"+2": {"nearest_atoms_Å": {"N": [1.58], "Si": [2.15, 2.15]}, "guest_off_its_site_Å": 0.87, "largest_move_of_a_host_atom_Å": 0.46, "the_cell's_moment_μB": 2, "moment_on_the_guest_μB": 0.65, "highest_filled_orbital": {"eV": -0.21, "percent_on_the_guest": 25}, "lowest_empty_orbital": {"eV": 2.84, "percent_on_the_guest": 35}}, "+1": {"nearest_atoms_Å": {"N": [1.67], "Si": [1.98, 2.03]}, "guest_off_its_site_Å": 0.76, "largest_move_of_a_host_atom_Å": 0.48, "the_cell's_moment_μB": 1, "moment_on_the_guest_μB": 0.32, "highest_filled_orbital": {"eV": 0.35, "percent_on_the_guest": 31}, "lowest_empty_orbital": {"eV": 2.88, "percent_on_the_guest": 34}}, "0": {"nearest_atoms_Å": {"N": [1.76], "Si": [1.95, 1.95, 1.95]}, "guest_off_its_site_Å": 0.66, "largest_move_of_a_host_atom_Å": 0.49, "the_cell's_moment_μB": 0, "highest_filled_orbital": {"eV": 0.54, "percent_on_the_guest": 32}, "lowest_empty_orbital": {"eV": 6.83, "percent_on_the_guest": 17}}, "-1": {"nearest_atoms_Å": {"Si": [1.86, 1.86, 1.86]}, "guest_off_its_site_Å": 0.01, "largest_move_of_a_host_atom_Å": 0.15, "the_cell's_moment_μB": 1, "moment_on_the_guest_μB": 0.42, "highest_filled_orbital": {"eV": 2.97, "percent_on_the_guest": 51}, "lowest_empty_orbital": {"eV": 6.07, "percent_on_the_guest": 42}}, "-2": {"nearest_atoms_Å": {"Si": [1.8, 1.8, 1.8]}, "guest_off_its_site_Å": 0.02, "largest_move_of_a_host_atom_Å": 0.16, "the_cell's_moment_μB": 0, "highest_filled_orbital": {"eV": 3.9, "percent_on_the_guest": 46}, "lowest_empty_orbital": {"eV": 7.28, "percent_on_the_guest": 0}}}}}, "structure": {"host": {"relaxed_in": "r²SCAN", "relaxed_by": "our DFT code", "cell": {"a": 7.606, "c": 2.906}, "sites": [["Si", "6h", 0.1754, 0.406, 0.25], ["N", "2c", "1/3", "2/3", 0.25], ["N", "6h", 0.3303, 0.2991, 0.25]], "starting_structure": "a measured one from the Crystallography Open Database"}, "defect_in_r²SCAN": {"supercell_vectors_Å": [[3.803, -6.587, 5.812], [-7.606, 0.0, 5.812], [-3.803, -6.587, -5.812]], "the_16_nearest_atoms_from_the_guest_by_charge_Å": {"+2": [["N", 0.0, 0.0, -1.59], ["Si", -1.58, 1.15, 0.82], ["Si", 1.78, 0.79, 0.82], ["Si", -0.21, -1.94, 0.82], ["N", -1.53, 2.07, -0.62], ["N", 2.56, 0.29, -0.62], ["N", -1.03, -2.37, -0.62], ["Si", -1.47, 1.08, -2.02], ["Si", 1.67, 0.73, -2.02], ["Si", -0.2, -1.81, -2.02], ["N", 1.4, -2.5, 0.86], ["N", -2.87, 0.03, 0.86], ["N", 1.46, 2.46, 0.86], ["N", 2.45, 0.23, 2.28], ["N", -1.42, 2.0, 2.29], ["N", -1.02, -2.23, 2.29]], "+1": [["N", 0.01, 0.05, -1.67], ["Si", -0.14, -1.84, 0.68], ["Si", -1.46, 1.2, 0.69], ["Si", 1.75, 0.85, 0.72], ["N", -0.99, -2.37, -0.74], ["N", 2.57, 0.35, -0.71], ["Si", -0.18, -1.75, -2.1], ["N", -1.54, 2.16, -0.74], ["Si", -1.43, 1.14, -2.1], ["Si", 1.67, 0.78, -2.11], ["N", -2.82, 0.12, 0.75], ["N", 1.45, -2.51, 0.75], ["N", 1.5, 2.54, 0.75], ["N", -0.98, -2.19, 2.16], ["N", 2.46, 0.29, 2.18], ["N", -1.4, 2.08, 2.18]], "0": [["N", 0.0, 0.0, -1.75], ["Si", -0.19, -1.83, 0.6], ["Si", -1.49, 1.08, 0.6], ["Si", 1.68, 0.75, 0.6], ["N", 2.61, 0.33, -0.82], ["N", -1.02, -2.42, -0.82], ["N", -1.59, 2.09, -0.82], ["Si", -1.44, 1.07, -2.17], ["Si", -0.2, -1.78, -2.17], ["Si", 1.65, 0.71, -2.17], ["N", 1.4, -2.57, 0.67], ["N", -2.92, 0.07, 0.67], ["N", 1.53, 2.49, 0.67], ["N", 2.46, 0.25, 2.08], ["N", -1.01, -2.25, 2.08], ["N", -1.44, 2.0, 2.08]], "-1": [["Si", -0.19, -1.83, -0.01], ["Si", -1.49, 1.08, -0.01], ["Si", 1.68, 0.75, -0.01], ["N", 0.0, 0.0, -2.84], ["N", 0.0, 0.0, 2.87], ["N", 1.39, -2.58, -0.01], ["N", -2.93, 0.08, -0.01], ["N", 1.54, 2.49, -0.01], ["N", 2.54, 0.31, 1.46], ["N", -1.01, -2.35, 1.46], ["N", -1.54, 2.05, 1.46], ["N", 2.54, 0.3, -1.48], ["N", -1.01, -2.35, -1.48], ["N", -1.53, 2.05, -1.48], ["Si", 1.6, 0.68, 2.86], ["Si", -0.21, -1.73, 2.86]], "-2": [["Si", -0.19, -1.78, -0.01], ["Si", -1.45, 1.05, -0.01], ["Si", 1.64, 0.73, -0.01], ["N", 1.39, -2.58, -0.01], ["N", 1.54, 2.49, -0.01], ["N", -2.93, 0.08, -0.01], ["N", 2.56, 0.32, 1.46], ["N", -1.0, -2.37, 1.46], ["N", -1.56, 2.05, 1.46], ["N", -1.01, -2.36, -1.48], ["N", 2.55, 0.31, -1.48], ["N", -1.55, 2.06, -1.48], ["N", 0.0, 0.0, -2.97], ["N", 0.0, 0.0, 2.99], ["Si", 1.59, 0.67, 2.85], ["Si", -0.22, -1.71, 2.85]]}}}, "notes": {"on all the methods": ["Charges from +2 to −2 were calculated, in a supercell of 84 atoms whose images lie 9.6 Å apart. There, at one mean-value k-point, away from Γ, VASP relaxed 98 defect structures with PBEsol, and then, with r²SCAN, the best at each charge that the defect held. A relaxation stops, often at its first step in the second functional, once it is predicted to gain under 4 meV more in the first or 8 meV in the second (16 after its first step), and that gain is counted. One that runs out of steps may have up to 50 meV left. The size correction (after Kumagai and Oba) uses a static permittivity of 7.7 to 7.8 by axis. Of the structures in PBEsol, 28 began from random distortions on the reported site, at charges of +2, +1, 0, −1 and −2. Where PBEsol left other forms near the best there, the lowest few were relaxed in r²SCAN too. Last, five in PBEsol began from the best structure of a nearby charge. That stage found no clearly lower state that is counted. Each of two sites of N had its own search through the charges. The numbers here are for the site N1, on which the defect costs least in r²SCAN, to within 0.05 eV, at a charge of 0.", "The levels on the other site are only for information, and are from r²SCAN's energies in the first supercell, counted from HSE06's valence-band top. On N2 it costs 0.53 eV more in mid-gap, and has (+4/+3) at 0.38 eV; (+3/0) at 0.44 eV; (0/−1) at 2.66 eV; (−1/−2) at 3.87 eV.", "Only the nearest neighbours are listed, so longer bonds may be left out.", "An element's sites are numbered in the order in which the structure lists them.", "Every value leaves out spin–orbit coupling, which in r²SCAN hardly changes the host's gap.", "The host was relaxed with its symmetry kept. On a coarser k-mesh that both codes took, VASP's gap with the supercell's PAW files differs from our DFT code's in HSE06 by −0.003 eV (−0.1%), and in DD-RSH-CAM by +0.005 eV (+0.1%).", "DD-RSH-CAM's share of exact exchange comes from the electronic permittivity in r²SCAN, and wasn't made self-consistent. Fitted to the screening in the random-phase approximation on r²SCAN's bands, its inverse range is 1.46 Å⁻¹.", "The search can still miss a lower structure. In 91 settled defects of a random sample, twelve further random starting structures at each charge that they held lowered the least energy at some Fermi level by over 0.1 eV in 11, in r²SCAN's first supercell. The median of those falls was 0.4 eV (17% of the gap), and the largest 1.9 eV. Counting unstable charges too, 27 of 424 states fell by over 0.1 eV. This record's values include no such further random structures.", "To scale any error here, 0.1 eV is 1.7% of this crystal's gap in HSE06. The tests and other runs of ours that the methods' notes cite mostly used earlier builds of the programs."], "on r²SCAN": ["Aligned by the mean electrostatic potential, HSE06's valence-band top lies 0.69 eV below r²SCAN's, and its conduction-band bottom 0.10 eV above r²SCAN's, whose gap is 4.98 eV with the supercell's settings. Unless it is said below, a deep level stays put while those edges move, so its depth changes by that edge's shift.", "With r²SCAN, VASP also relaxed the states that are stable or nearly so in a larger supercell, of 168 atoms whose images lie 13.2 Å apart, and corrected them likewise. That changed their energies by +0.09 eV at +2, +0.09 eV at +1, +0.11 eV at 0, +0.04 eV at −1 and +0.06 eV at −2. The results include those changes, while the structures and the relaxation that follows a capture are the first cell's. Any other charge takes the change of the nearest one that was repeated. Counting from the valence-band top, the first cell alone gave (+2/+1) at 0.39 eV; (+1/0) at 0.98 eV; (0/−1) at 3.65 eV; (−1/−2) at 4.91 eV. A still larger cell might move the formation energy by up to as much again, either way.", "At a charge of −2, it has 3 Si at 1.79 Å, where N had 3 Si at 1.73 Å. At a charge of −1, with one unpaired electron and 60% of the atoms' spin on one B, it has 3 Si at 1.84 Å, where N had 3 Si at 1.73 Å. At a charge of 0, it has 1 N at 1.75 Å and 3 Si at 1.94 Å, where N had 3 Si at 1.73 Å, and lies 0.7 Å off the site. At a charge of +1, with one unpaired electron and 38% of the atoms' spin on one B, it has 1 N at 1.67 Å and 2 Si at 1.97 to 2.02 Å, where N had 3 Si at 1.73 Å (of which 1 Si is now 2.07 Å away), and lies 0.7 Å off the site. At a charge of +2, with two unpaired electrons and 39% of the atoms' spin on one B, it has 1 N at 1.59 Å, where N had 3 Si at 1.73 Å (of which 3 Si are now 2.12 Å away), and lies 0.8 Å off the site.", "At a charge of −1 the defect can capture a hole from the valence-band top, which frees 3.58 eV. The atoms then move, by 3.1 amu^½ Å in mass-weighted distance, and give 0.95 eV to phonons, so the emission peaks at 2.63 eV. Of that relaxation, 0.24 eV is the correction for the cell's size, mostly for the ions' polarisation beyond it. The motion and its forces are only those within the cell. By the forces that set off that motion, the phonons' mean energy is 76 meV, and so the Huang–Rhys factor is 13. That makes the band 0.63 eV wide at half its height in the cold, and 0.67 eV at 300 K. The two states' parabolas cross 1.8 eV up, which is the classical barrier to capture without light. Any error in HSE06's gap passes into these energies. Stiff modes rule the phonons' mean energy, so the Huang–Rhys factor is a lower bound. The hole is taken from its band's edge, though by this method it first traps itself in this crystal, by 0.16 eV, which would lower the zero-phonon line by as much. In our tests of an earlier version of this method in GaN, emission peaks were 0.15 to 0.9 eV too low, or 4 to 26% of its gap.", "N₂ is taken as no richer than at 1000 K and 1 bar, and all else is at 0 K. With the Fermi level less than 0.03 eV below the conduction-band bottom its energy is below zero, so it would form until it had pushed the Fermi level back.", "The level (+2/+1) lies inside r²SCAN's own valence band, and would leave the gap if it moved with that edge to HSE06's. HSE06 often makes so wide a gap too narrow, by a few tenths of an eV or, in the widest, by over 2 eV, so levels may lie further from one edge or both than is given, and one just inside the true gap may be missed. The edges' error also passes into the formation energies of charged states, and of those with a shallow or localised carrier.", "The chemical potentials rest on energies at 0 K in r²SCAN, by our DFT code, of the elements, the host and any competing phases, each relaxed within its symmetry and searched for lower magnetic states in small cells. Those phases were picked from lists of known and predicted crystals by earlier calculations and learned potentials' estimates, so one may have been missed. Unmeasured cells that seem to be only the host with a little of the guest weren't counted."], "on HSE06": ["Our DFT code then relaxed the perfect cell and five of the defect's structures in HSE06, on the same lattice. The perfect cell's atoms hardly moved. The valence-band top and the gap of 5.77 eV are HSE06's by our DFT code for the crystal's own cell, whose atoms were relaxed likewise, but on a k-mesh and with its symmetry kept. That hardly changed the gap.", "At each structure's end our DFT code searched for a lower electronic state, with the net spin free. The atoms were held in that search, so it can miss a state that is lower only once they have moved. For the states that count it found none more than 0.03 eV lower.", "With r²SCAN, VASP also relaxed the states that are stable or nearly so in a larger supercell, of 168 atoms whose images lie 13.2 Å apart, and corrected them likewise. That changed their energies by +0.09 eV at +2, +0.09 eV at +1, +0.11 eV at 0, +0.04 eV at −1 and +0.06 eV at −2. HSE06 wasn't run in that cell, and its energies at those charges are given the same changes. Any other charge takes the change of the nearest one that was repeated.", "As the Fermi level rises through the gap, the defect's charge goes from +2 to +1, then 0, then −1, then −2. (+2/+1) lies 0.22 eV above the valence-band top and 5.55 eV below the conduction-band bottom. (+1/0) lies 0.79 eV above the valence-band top and 4.98 eV below the conduction-band bottom. (0/−1) lies 3.70 eV above the valence-band top and 2.06 eV below the conduction-band bottom. (−1/−2) lies 4.78 eV above the valence-band top and 0.99 eV below the conduction-band bottom.", "Counting from the valence-band top, the study from r²SCAN's energies, in the same gap, has (+2/+1) at 0.39 eV; (+1/0) at 1.00 eV; (0/−1) at 3.58 eV; (−1/−2) at 4.93 eV.", "At a charge of −2, it has 3 Si at 1.79 Å, where N had 3 Si at 1.73 Å. At a charge of −1, with one unpaired electron and 41% of the atoms' spin on one B, it has 3 Si at 1.85 Å, where N had 3 Si at 1.73 Å. At a charge of 0, it has 1 N at 1.75 Å and 3 Si at 1.94 Å, where N had 3 Si at 1.73 Å, and lies 0.7 Å off the site. At a charge of +1, with one unpaired electron and 47% of the atoms' spin on one B and one Si, it has 1 N at 1.67 Å and 2 Si at 1.96 to 2.01 Å, where N had 3 Si at 1.73 Å (of which 1 Si is now 2.08 Å away), and lies 0.8 Å off the site. At a charge of +2, with two unpaired electrons and 31% of the atoms' spin on one B, it has 1 N at 1.58 Å, where N had 3 Si at 1.73 Å (of which 3 Si are now 2.12 Å away), and lies 0.9 Å off the site.", "The defect's own relaxation in HSE06 gained 0.01 eV at +2, 0.01 eV at +1, 0.00 eV at 0, 0.01 eV at −1 and 0.01 eV at −2.", "At a charge of −1 the defect can capture a hole from the valence-band top, which frees 3.70 eV. The atoms then move, by 3.1 amu^½ Å in mass-weighted distance, and give 1.10 eV to phonons, so the emission peaks at 2.60 eV. Of that relaxation, 0.24 eV is the correction for the cell's size, mostly for the ions' polarisation beyond it. The motion and its forces are only those within the cell. By the forces that set off that motion, the phonons' mean energy is 70 meV, and so the Huang–Rhys factor is 16. That makes the band 0.65 eV wide at half its height in the cold, and 0.70 eV at 300 K. The two states' parabolas cross 1.5 eV up, which is the classical barrier to capture without light. Any error in HSE06's gap passes into these energies. Stiff modes rule the phonons' mean energy, so the Huang–Rhys factor is a lower bound. This hybrid's light, as it's calculated here, wasn't checked against measurement.", "That near the valence-band top, and at so high a charge, (+2/+1) may not lie in the gap at all, given the error of the correction for the cell's size.", "HSE06 often makes so wide a gap too narrow, by a few tenths of an eV or, in the widest, by over 2 eV, so levels may lie further from one edge or both than is given, and one just inside the true gap may be missed."], "on DD-RSH-CAM": ["Our DFT code then relaxed the perfect cell and five of the defect's structures in DD-RSH-CAM, on the same lattice. The perfect cell's atoms moved by up to 0.01 Å, which gained 0.00 eV, and the defect's structures were given the same moves beforehand. The valence-band top and the gap of 6.87 eV are DD-RSH-CAM's by our DFT code for the crystal's own cell, whose atoms were relaxed likewise, but on a k-mesh and with its symmetry kept. That hardly changed the gap. DD-RSH-CAM's share of exact exchange falls from 100% at short range to 25% at long range, which is the inverse of the crystal's electronic permittivity, and is half way between at 0.3 Å.", "At each structure's end our DFT code searched for a lower electronic state, with the net spin free. The atoms were held in that search, so it can miss a state that is lower only once they have moved. For the states that count it found none more than 0.03 eV lower.", "With r²SCAN, VASP also relaxed the states that are stable or nearly so in a larger supercell, of 168 atoms whose images lie 13.2 Å apart, and corrected them likewise. That changed their energies by +0.09 eV at +2, +0.09 eV at +1, +0.11 eV at 0, +0.04 eV at −1 and +0.06 eV at −2. DD-RSH-CAM wasn't run in that cell, and its energies at those charges are given the same changes. Any other charge takes the change of the nearest one that was repeated.", "Counting from the valence-band top, the study from r²SCAN's energies, in HSE06's gap of 5.8 eV, has (+2/+1) at 0.39 eV; (+1/0) at 1.00 eV; (0/−1) at 3.58 eV; (−1/−2) at 4.93 eV. That puts (+2/+1) 5.38 eV, (+1/0) 4.77 eV, (0/−1) 2.19 eV and (−1/−2) 0.84 eV below HSE06's conduction-band bottom.", "At a charge of −2, it has 3 Si at 1.80 Å, where N had 3 Si at 1.73 Å. At a charge of −1, with one unpaired electron and 42% of the atoms' spin on one B, it has 3 Si at 1.86 Å, where N had 3 Si at 1.73 Å. At a charge of 0, it has 1 N at 1.76 Å and 3 Si at 1.95 Å, where N had 3 Si at 1.73 Å, and lies 0.7 Å off the site. At a charge of +1, with one unpaired electron and 48% of the atoms' spin on one B and one Si, it has 1 N at 1.67 Å and 2 Si at 1.98 to 2.03 Å, where N had 3 Si at 1.73 Å (of which 1 Si is now 2.11 Å away), and lies 0.8 Å off the site. At a charge of +2, with two unpaired electrons and 32% of the atoms' spin on one B, it has 1 N at 1.58 Å, where N had 3 Si at 1.73 Å (of which 3 Si are now 2.15 Å away), and lies 0.9 Å off the site.", "The defect's own relaxation in DD-RSH-CAM gained 0.03 eV at +2, 0.02 eV at +1, 0.01 eV at 0, 0.01 eV at −1 and 0.01 eV at −2.", "Of that relaxation, 0.24 eV is the correction for the cell's size, mostly for the ions' polarisation beyond it. The motion and its forces are only those within the cell. By the forces that set off that motion, the phonons' mean energy is 74 meV, and so the Huang–Rhys factor is 13. That makes the band 0.64 eV wide at half its height in the cold, and 0.68 eV at 300 K. The two states' parabolas cross 2.8 eV up, which is the classical barrier to capture without light. Any error in DD-RSH-CAM's gap passes into these energies. Stiff modes rule the phonons' mean energy, so the Huang–Rhys factor is a lower bound. This hybrid's light, as it's calculated here, wasn't checked against measurement."]}, "run_times": ["HSE06 single point, with a search for lower states, in our DFT code, 2 runs (84 atoms): 83 to 217 s each on 8 vCPUs (AMD EPYC, Intel Xeon).", "HSE06 relaxation, with a search for lower states, in our DFT code, 6 runs (84 atoms): 9 to 24 s each on one H200.", "HSE06 band edges of the host in our DFT code (14 atoms): 9 s on 16 vCPUs (AMD EPYC).", "HSE06 relaxation of the host's own cell in our DFT code (14 atoms): 15 s on 8 vCPUs (AMD EPYC).", "HSE06 band edges of the host in our DFT code (14 atoms): 36 s on 8 vCPUs (Intel Xeon).", "DD-RSH-CAM single point, with a search for lower states, in our DFT code, 2 runs (84 atoms): 188 to 264 s each on 8 vCPUs (AMD EPYC).", "DD-RSH-CAM relaxation, with a search for lower states, in our DFT code, 5 runs (84 atoms): 12 to 34 s each on one H200.", "DD-RSH-CAM band edges of the host in our DFT code (14 atoms): 12 s on 16 vCPUs (AMD EPYC).", "DD-RSH-CAM relaxation of the host's own cell in our DFT code (14 atoms): 55 s on 8 vCPUs (Intel Xeon).", "DD-RSH-CAM band edges of the host in our DFT code (14 atoms): 49 s on 8 vCPUs (Intel Xeon).", "DD-RSH-CAM relaxation, with a search for lower states, in our DFT code (84 atoms): 27 s on one H100.", "HSE06 single point of a reference in our DFT code, 2 runs (2 to 12 atoms): 8 to 19 s each on 8 vCPUs (AMD EPYC).", "r²SCAN single point, with a search for lower states, in our DFT code, 6 runs (84 atoms): 31 to 91 s each on 8 vCPUs (AMD EPYC, Intel Xeon).", "r²SCAN single point of a reference in our DFT code, 2 runs (2 to 12 atoms): 3 s each on 8 vCPUs (AMD EPYC).", "G₀W₀ of the host in our DFT code (14 atoms): 8 s on 16 vCPUs (AMD EPYC).", "G₀W₀ of a doped supercell in our DFT code, 2 runs (84 atoms): 56 to 57 s each on 16 vCPUs (AMD EPYC)."]}